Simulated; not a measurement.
{"formula": "ScNiSi3", "space_group": "Cmmm", "property": "relaxed structure and formation energy", "method": {"name": "r²SCAN", "program": "dft", "known_error": "On alloys and other crystals with few anions or none in our tests, it missed measured formation enthalpies by 0.05 eV per atom and volumes by 1.5% on average."}, "notes": ["A learned potential took the relaxation's first steps, and DFT finished it. No distortion of lower symmetry was looked for, except any that an order of spins or orbitals brings, so the crystal may be unstable against one.", "The hull is built from a list of measured and predicted phases of these elements, in the same method. Most of those were relaxed by a learned potential and then loosely by DFT, which in a few left the potential's cell as it was.", "In our tests the cohesive energies of 22 transition metals missed by 0.4 eV per atom on average, and a compound carries its elements' errors in proportion.", "The states at the Fermi level are averaged over about 0.1 eV.", "A label such as Si1 counts that element's sites, in the structure's order.", "The formation energy is relative to hcp Sc (ferromagnetic in r²SCAN, unlike the real metal; the moments lower it by about 40 meV per atom), ferromagnetic fcc Ni and diamond Si.", "Our list of phases has no other structure of this formula, so none was compared."], "structure": {"cell": {"a": 3.84, "b": 20.582, "c": 3.816}, "sites": [["Sc", "4i", 0, 0.1697, 0], ["Ni", "4j", 0, 0.3877, 0.5], ["Si", "4i", 0, 0.443, 0], ["Si", "4j", 0, 0.0573, 0.5], ["Si", "4j", 0, 0.2817, 0.5]], "relaxed_in": "r²SCAN", "before_relaxation": {"source": "a calculated one from the Materials Project", "space_group": "Cmmm", "cell": {"a": 3.831, "b": 20.611, "c": 3.826}, "sites": [["Sc", "4i", 0, 0.1691, 0], ["Ni", "4j", 0, 0.3879, 0.5], ["Si", "4i", 0, 0.4431, 0], ["Si", "4j", 0, 0.0571, 0.5], ["Si", "4j", 0, 0.282, 0.5]]}}, "values": {"formation_energy_eV_per_atom": -0.639, "energy_above_hull_meV_per_atom": 0, "cohesive_energy_eV_per_atom": 5.18, "band_gap_eV": 0.0, "states_at_fermi_level_per_eV_per_atom": 0.24, "unenhanced_sommerfeld_coefficient_mJ_per_K2_per_mol_of_atoms": 0.57, "density_g_per_cm3": 4.14, "volume_Å3_per_atom": 15.08, "magnetic_order": "none", "dimensions_of_bonding": 3, "is_polar": false, "nearest_neighbours_Å": {"Ni–Si": 2.18, "Sc–Si": 2.89}, "neighbours": {"Sc": "10 Si at 2.89 to 3.01 Å and 4 Ni at 2.95 Å", "Ni": "5 Si (1 at 2.18, 2 at 2.22 and 2 at 2.23 Å) and 4 Sc at 2.95 Å", "Si1": "2 Ni at 2.22 Å, 1 Si at 2.35 Å and 2 Sc at 3.01 Å [4 more Si at 2.71 Å]", "Si2": "2 Ni at 2.23 Å, 1 Si at 2.36 Å and 2 Sc at 3.00 Å [4 more Si at 2.71 Å]", "Si3": "1 Ni at 2.18 Å, 2 Si at 2.32 Å and 6 Sc (4 at 2.89 and 2 at 2.99 Å)"}, "shortest_distances_of_other_pairs_Å": {"Sc–Sc": 3.82, "Ni–Ni": 3.82}, "lowest_mixture_of_other_formulas": [{"formula": "ScNiSi2", "space_group": "Cmcm", "share_of_atoms": 0.8, "formation_energy_eV_per_atom": -0.771, "structure_is_by_analogy": true}, {"formula": "Si", "share_of_atoms": 0.2}], "energy_above_that_mixture_meV_per_atom": -22}, "measured": ["Measured on NiScSi3 (Amm2): density 4.09 g/cm³ (measured density)."], "notes_on_the_results": {"notes": ["The relaxed crystal is itself among the listed phases, one from the Materials Project, and the Materials Project or the COD lists a sample in its space group.", "No lower state came from starting with parallel spins."]}, "run_times": {"relaxation_and_ground_state": ["r²SCAN single point, 5 runs (10 atoms): from 7 s (243 k-points, light settings) to 26 s (243 k-points, spin-polarised, light settings) on 4 vCPUs (AMD EPYC), summing to 76 s.", "r²SCAN relaxation (10 atoms, 240 k-points, 5 steps): 11 s on 16 vCPUs (AMD EPYC).", "r²SCAN single point with band energies (10 atoms, 280 k-points, bands at 280 k-points): 12 s on 16 vCPUs (Intel Xeon).", "Together these used 11 vCPU-minutes."]}}